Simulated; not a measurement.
{"material": "amorphous BNbO₄ on Si", "family": "amorphous insulators on silicon, germanium and other cubic channels", "design": {"channel": "Si", "host": "B", "guest": "Nb", "share": 0.5, "nitrogen": 0}, "what": "one periodic stack of amorphous BNbO₄ and Si(001), with two interfaces", "formula": "Nb20B20O96Si88", "method": "A stack is periodic, with two abrupt interfaces on Si(001), and has no native oxide, interlayer, hydrogen or fixed charge. The insulator has just enough extra anions to take the electrons of the faces' cut bonds. The insulator was melted and quenched between the faces by the learned potential PET-MAD, with every mass set to 25 u, under restraints that keep the channel whole, its back bonds free of anions, the anions apart and the film unpolarised. Then r²SCAN relaxed it for up to about eight steps at one k-point, with the channel's inner planes held, and lined up the two sides by the potentials at their atoms. The insulator's edges are medians over 6 cells of the glass alone, which PET-MAD quenched and r²SCAN relaxed. They are from PBE0 with 1/ε∞ of exact exchange, in one snapshot of PET-MAD's zero-point and 300 K vibrations. The channel's edges are HSE06's at r²SCAN's lattice, with the valence edge raised as spin–orbit coupling raises r²SCAN's. The code is our DFT code, but for the channel's lattice and spin–orbit shift and the glass's ε∞, which are VASP's.", "check_against_measurements": {"summary": "This method failed its check, against internal photoemission from one group on 12 channels and photoemission from seven groups on silicon. Between channels, a change in the insulator's conduction edge over the channel's valence edge was 0.68 eV off (root mean square), where 0.5 was allowed and predicting no change gives 0.70. A change of insulator was 0.69 eV off for electrons, against 0.64, and 0.87 for holes, against 0.92. Without silica, both were about twice as far off as predicting no change. Against internal photoemission, the conduction edges of insulators other than silica lay 0.5 eV too low on silicon, on average, and 0.5 eV too high on germanium. Barriers for holes were 0.7 eV too high on average, and Al₂O₃'s and HfO₂'s on silicon 0.9 to 2.3 eV too high. Nine of the alloy channels weren't compared, SiGe among them. The channel's gap, which the barrier for electrons subtracts, is unchecked, as are the density, the permittivity and the bonds.", "properties": {}}, "caveats": ["The potential feels no long-range field, and it sets where the ions near the interface end up, and so the interface's dipole. Melting eight pairs again in r²SCAN moved their mean barriers by up to 0.7 eV, and the standard errors leave that out.", "A stack has a gap if r²SCAN gives it over 0.3 eV at its one k-point. The others are averaged in, and the mean is unsound if they are the majority.", "By our own rule, a cell is partly crystallised if its cations' strongest Bragg peak is over half a perfect crystal's. Glassy ones have 0.15 to 0.4 of it, and some lie between.", "The hybrid's gaps of these glasses can miss those of real films by about 2 eV either way. Silica's is 9.9 eV against a measured 8.9 (Afanas'ev and Stesmans, 2000)."], "this_stack": {"electron_barrier_ev": 0.729, "hole_barrier_ev": 4.17, "r2scan_gap_at_one_k_point_ev": 0.008}, "mean_of_all_stacks": {"electron_barrier_ev": 0.544, "hole_barrier_ev": 4.355, "percent_with_a_gap": 50.0}, "partly_crystallised": false, "strongest_bragg_peak_of_the_cations": 0.236, "mean_atom_of_the_channel_faces": {"bonds_to_insulator_anions": 2.062, "bonds_to_insulator_cations": 0.0, "bonds_along_the_face": 0.0, "share_with_under_four_bonds": 0.0}, "largest_force_left_ev_angstrom": 0.177, "quench_ps": 13.8, "structure_from_learned_potential": {"lattice_angstrom": [[10.88, 0.0, 0.0], [0.0, 10.88, 0.0], [0.0, 0.0, 34.601]], "sites_fractional": [["Si", 0.0198, 0.0311, 0.3934], ["Si", 0.2311, 0.2293, 0.3929], ["Si", 0.0202, 0.5206, 0.3928], ["Si", 0.2222, 0.7279, 0.3929], ["Si", 0.5249, 0.0394, 0.4152], ["Si", 0.7376, 0.2331, 0.3945], ["Si", 0.5191, 0.5187, 0.3965], ["Si", 0.7248, 0.727, 0.3982], ["Si", 0.1258, 0.3742, 0.3538], ["Si", 0.3848, 0.1138, 0.3594], ["Si", 0.1212, 0.8778, 0.3552], ["Si", 0.3759, 0.6256, 0.3562], ["Si", 0.6238, 0.3745, 0.3563], ["Si", 0.876, 0.1289, 0.3533], ["Si", 0.6229, 0.8781, 0.3576], ["Si", 0.8706, 0.6268, 0.3559], ["Si", 0.9994, 0.2532, 0.314], ["Si", 0.2546, 0.9986, 0.3165], ["Si", 0.9961, 0.7518, 0.3155], ["Si", 0.2532, 0.5, 0.3153], ["Si", 0.4976, 0.2475, 0.3169], ["Si", 0.7497, 0.9965, 0.3159], ["Si", 0.5014, 0.7537, 0.3164], ["Si", 0.7498, 0.4982, 0.3157], ["Si", 0.125, 0.125, 0.2751], ["Si", 0.375, 0.375, 0.2751], ["Si", 0.125, 0.625, 0.2751], ["Si", 0.375, 0.875, 0.2751], ["Si", 0.625, 0.125, 0.2751], ["Si", 0.875, 0.375, 0.2751], ["Si", 0.625, 0.625, 0.2751], ["Si", 0.875, 0.875, 0.2751], ["Si", 0.0, 0.0, 0.2358], ["Si", 0.25, 0.25, 0.2358], ["Si", 0.0, 0.5, 0.2358], ["Si", 0.25, 0.75, 0.2358], ["Si", 0.5, 0.0, 0.2358], ["Si", 0.75, 0.25, 0.2358], ["Si", 0.5, 0.5, 0.2358], ["Si", 0.75, 0.75, 0.2358], ["Si", 0.125, 0.375, 0.1965], ["Si", 0.375, 0.125, 0.1965], ["Si", 0.125, 0.875, 0.1965], ["Si", 0.375, 0.625, 0.1965], ["Si", 0.625, 0.375, 0.1965], ["Si", 0.875, 0.125, 0.1965], ["Si", 0.625, 0.875, 0.1965], ["Si", 0.875, 0.625, 0.1965], ["Si", 0.0, 0.25, 0.1572], ["Si", 0.25, 0.0, 0.1572], ["Si", 0.0, 0.75, 0.1572], ["Si", 0.25, 0.5, 0.1572], ["Si", 0.5, 0.25, 0.1572], ["Si", 0.75, 0.0, 0.1572], ["Si", 0.5, 0.75, 0.1572], ["Si", 0.75, 0.5, 0.1572], ["Si", 0.125, 0.125, 0.1179], ["Si", 0.375, 0.375, 0.1179], ["Si", 0.125, 0.625, 0.1179], ["Si", 0.375, 0.875, 0.1179], ["Si", 0.625, 0.125, 0.1179], ["Si", 0.875, 0.375, 0.1179], ["Si", 0.625, 0.625, 0.1179], ["Si", 0.875, 0.875, 0.1179], ["Si", 1.0, 0.9989, 0.0789], ["Si", 0.2567, 0.2441, 0.0829], ["Si", 0.9979, 0.5022, 0.0783], ["Si", 0.2482, 0.7471, 0.0766], ["Si", 0.5029, 0.9976, 0.0792], ["Si", 0.7489, 0.2526, 0.0777], ["Si", 0.4936, 0.5047, 0.078], ["Si", 0.7509, 0.75, 0.0786], ["Si", 0.1312, 0.3664, 0.0471], ["Si", 0.3764, 0.1239, 0.0428], ["Si", 0.1217, 0.8734, 0.0382], ["Si", 0.3655, 0.6199, 0.0346], ["Si", 0.6213, 0.3814, 0.0399], ["Si", 0.8752, 0.1241, 0.0397], ["Si", 0.6232, 0.873, 0.0394], ["Si", 0.8749, 0.6278, 0.0375], ["Si", 0.0353, 0.2253, 0.0075], ["Si", 0.2377, 0.0183, 0.0036], ["Si", 0.973, 0.7767, 0.9978], ["Si", 0.2576, 0.4543, 0.0012], ["Si", 0.4787, 0.2663, 0.004], ["Si", 0.766, 0.9831, 0.0014], ["Si", 0.5124, 0.7359, 0.9992], ["Si", 0.7215, 0.5295, 0.0011], ["O", 0.905, 0.1798, 0.5435], ["O", 0.2854, 0.6593, 0.7565], ["Nb", 0.2419, 0.1469, 0.8185], ["Nb", 0.1115, 0.8627, 0.8194], ["O", 0.7685, 0.3417, 0.7309], ["O", 0.7976, 0.7713, 0.438], ["O", 0.2772, 0.7955, 0.4318], ["O", 0.3738, 0.4664, 0.7336], ["Nb", 0.2619, 0.7891, 0.5801], ["O", 0.2527, 0.2447, 0.8568], ["O", 0.3849, 0.1932, 0.6193], ["O", 0.0413, 0.8192, 0.8721], ["O", 0.3216, 0.1806, 0.5533], ["O", 0.07, 0.8455, 0.474], ["O", 0.9394, 0.9782, 0.564], ["O", 0.2528, 0.0266, 0.4937], ["O", 0.519, 0.0683, 0.5259], ["O", 0.5505, 0.7246, 0.5674], ["O", 0.3123, 0.1158, 0.7549], ["O", 0.9413, 0.1448, 0.7335], ["B", 0.6671, 0.9478, 0.7419], ["O", 0.1136, 0.7054, 0.7959], ["B", 0.1168, 0.1935, 0.6216], ["O", 0.4625, 0.8033, 0.9611], ["B", 0.3655, 0.8733, 0.9436], ["O", 0.2365, 0.3085, 0.7824], ["O", 0.5487, 0.1946, 0.9692], ["O", 0.7486, 0.5872, 0.6086], ["O", 0.0228, 0.7277, 0.9553], ["O", 0.4585, 0.4503, 0.4345], ["O", 0.7598, 0.9876, 0.7593], ["O", 0.7126, 0.0517, 0.9631], ["Nb", 0.8802, 0.2585, 0.6939], ["Nb", 0.9127, 0.092, 0.7839], ["O", 0.0218, 0.4061, 0.9128], ["O", 0.3143, 0.9671, 0.9678], ["O", 0.9659, 0.4129, 0.6771], ["O", 0.4302, 0.8458, 0.4915], ["O", 0.4038, 0.6608, 0.7007], ["O", 0.9503, 0.6239, 0.584], ["O", 0.6318, 0.4369, 0.8136], ["O", 0.6204, 0.6349, 0.9893], ["O", 0.5582, 0.9065, 0.4371], ["O", 0.6946, 0.6448, 0.8279], ["Nb", 0.5442, 0.9007, 0.5474], ["B", 0.3555, 0.5929, 0.7308], ["O", 0.1268, 0.1294, 0.409], ["O", 0.3793, 0.9121, 0.5719], ["B", 0.6554, 0.1576, 0.9514], ["O", 0.8956, 0.7797, 0.5216], ["O", 0.1058, 0.827, 0.5975], ["B", 0.0555, 0.4805, 0.8831], ["O", 0.2069, 0.9432, 0.7779], ["O", 0.7763, 0.4722, 0.9611], ["Nb", 0.1224, 0.7325, 0.9101], ["Nb", 0.6768, 0.3201, 0.7766], ["O", 0.8368, 0.4784, 0.804], ["B", 0.7333, 0.5065, 0.8301], ["O", 0.1991, 0.9947, 0.8511], ["O", 0.1896, 0.1072, 0.6048], ["Nb", 0.8948, 0.871, 0.4723], ["O", 0.4041, 0.056, 0.8265], ["B", 0.4183, 0.1508, 0.6545], ["O", 0.5861, 0.7996, 0.6577], ["O", 0.1399, 0.3165, 0.6107], ["O", 0.2889, 0.3082, 0.4289], ["O", 0.0494, 0.19, 0.6557], ["B", 0.9568, 0.4534, 0.8126], ["Nb", 0.9436, 0.8023, 0.5742], ["O", 0.1372, 0.5744, 0.8904], ["Nb", 0.3895, 0.1459, 0.5018], ["O", 0.4098, 0.9312, 0.907], ["O", 0.3389, 0.7948, 0.6427], ["B", 0.5431, 0.8668, 0.4741], ["O", 0.0011, 0.3118, 0.9707], ["O", 0.5226, 0.2698, 0.7619], ["Nb", 0.3701, 0.6131, 0.644], ["B", 0.9001, 0.0567, 0.5365], ["O", 0.523, 0.5798, 0.6317], ["B", 0.162, 0.4081, 0.7902], ["O", 0.1325, 0.121, 0.9919], ["O", 0.8572, 0.0147, 0.5013], ["O", 0.2725, 0.7818, 0.8467], ["O", 0.9578, 0.9304, 0.804], ["O", 0.2636, 0.7873, 0.9321], ["O", 0.4396, 0.0988, 0.4497], ["B", 0.6125, 0.7238, 0.834], ["O", 0.5699, 0.9072, 0.7268], ["O", 0.6216, 0.6215, 0.4116], ["Nb", 0.3768, 0.9132, 0.8556], ["O", 0.0356, 0.404, 0.7855], ["O", 0.6467, 0.1283, 0.4133], ["B", 0.8547, 0.5464, 0.591], ["O", 0.3696, 0.3601, 0.9893], ["O", 0.1625, 0.4653, 0.9637], ["O", 0.3258, 0.923, 0.7203], ["O", 0.8674, 0.8797, 0.9879], ["O", 0.7727, 0.194, 0.6649], ["O", 0.819, 0.8071, 0.61], ["Nb", 0.3529, 0.2888, 0.7335], ["B", 0.3008, 0.1587, 0.5908], ["Nb", 0.1254, 0.3734, 0.6623], ["O", 0.6393, 0.9241, 0.5887], ["O", 0.4064, 0.3143, 0.4858], ["O", 0.4208, 0.2257, 0.6869], ["O", 0.2486, 0.4956, 0.6605], ["O", 0.6619, 0.2996, 0.538], ["O", 0.9605, 0.4614, 0.4317], ["B", 0.2059, 0.626, 0.7851], ["O", 0.7803, 0.1989, 0.8011], ["B", 0.0659, 0.3955, 0.9495], ["O", 0.1223, 0.623, 0.4076], ["Nb", 0.4438, 0.8735, 0.6817], ["O", 0.6394, 0.8595, 0.5001], ["B", 0.3855, 0.3586, 0.4491], ["Nb", 0.6982, 0.4057, 0.9155], ["Nb", 0.8161, 0.3278, 0.5365], ["O", 0.2253, 0.764, 0.5278], ["O", 0.9407, 0.9765, 0.4292], ["O", 0.217, 0.5135, 0.8022], ["O", 0.0532, 0.1499, 0.807], ["Nb", 0.2419, 0.8603, 0.4815], ["O", 0.5481, 0.4455, 0.9218], ["O", 0.8625, 0.4004, 0.4882], ["O", 0.0001, 0.4693, 0.8489], ["Nb", 0.6525, 0.7344, 0.6105], ["O", 0.2941, 0.626, 0.5936], ["O", 0.7559, 0.4777, 0.8694], ["O", 0.8614, 0.4265, 0.5798], ["B", 0.2827, 0.9927, 0.7497], ["O", 0.5345, 0.8072, 0.8408], ["O", 0.1986, 0.3053, 0.7068], ["O", 0.7085, 0.2291, 0.9239], ["O", 0.8059, 0.3032, 0.4302], ["B", 0.8752, 0.3884, 0.4493], ["O", 0.4496, 0.0284, 0.66]]}, "structure_after_r2scan": {"lattice_angstrom": [[10.88, 0.0, 0.0], [0.0, 10.88, 0.0], [0.0, 0.0, 34.601]], "sites_fractional": [["Si", 0.0184, 0.0348, 0.3916], ["Si", 0.2269, 0.2353, 0.3897], ["Si", 0.0212, 0.5206, 0.3906], ["Si", 0.2225, 0.7297, 0.3922], ["Si", 0.5105, 0.0667, 0.4133], ["Si", 0.7377, 0.2389, 0.3911], ["Si", 0.5181, 0.5207, 0.395], ["Si", 0.7265, 0.7257, 0.3968], ["Si", 0.123, 0.3767, 0.351], ["Si", 0.3827, 0.1199, 0.3579], ["Si", 0.1208, 0.8793, 0.3553], ["Si", 0.3752, 0.6274, 0.3558], ["Si", 0.6227, 0.3791, 0.3548], ["Si", 0.8752, 0.1308, 0.3518], ["Si", 0.6319, 0.8683, 0.3537], ["Si", 0.8711, 0.6271, 0.3549], ["Si", 0.9986, 0.2528, 0.3126], ["Si", 0.2541, 0.9985, 0.3162], ["Si", 0.9972, 0.7528, 0.3152], ["Si", 0.254, 0.5017, 0.3144], ["Si", 0.4987, 0.2498, 0.3159], ["Si", 0.7508, 0.998, 0.3148], ["Si", 0.5002, 0.7514, 0.3153], ["Si", 0.7504, 0.4998, 0.3148], ["Si", 0.125, 0.125, 0.2751], ["Si", 0.375, 0.375, 0.2751], ["Si", 0.125, 0.625, 0.2751], ["Si", 0.375, 0.875, 0.2751], ["Si", 0.625, 0.125, 0.2751], ["Si", 0.875, 0.375, 0.2751], ["Si", 0.625, 0.625, 0.2751], ["Si", 0.875, 0.875, 0.2751], ["Si", 0.0, 0.0, 0.2358], ["Si", 0.25, 0.25, 0.2358], ["Si", 0.0, 0.5, 0.2358], ["Si", 0.25, 0.75, 0.2358], ["Si", 0.5, 0.0, 0.2358], ["Si", 0.75, 0.25, 0.2358], ["Si", 0.5, 0.5, 0.2358], ["Si", 0.75, 0.75, 0.2358], ["Si", 0.125, 0.375, 0.1965], ["Si", 0.375, 0.125, 0.1965], ["Si", 0.125, 0.875, 0.1965], ["Si", 0.375, 0.625, 0.1965], ["Si", 0.625, 0.375, 0.1965], ["Si", 0.875, 0.125, 0.1965], ["Si", 0.625, 0.875, 0.1965], ["Si", 0.875, 0.625, 0.1965], ["Si", 0.0, 0.25, 0.1572], ["Si", 0.25, 0.0, 0.1572], ["Si", 0.0, 0.75, 0.1572], ["Si", 0.25, 0.5, 0.1572], ["Si", 0.5, 0.25, 0.1572], ["Si", 0.75, 0.0, 0.1572], ["Si", 0.5, 0.75, 0.1572], ["Si", 0.75, 0.5, 0.1572], ["Si", 0.125, 0.125, 0.1179], ["Si", 0.375, 0.375, 0.1179], ["Si", 0.125, 0.625, 0.1179], ["Si", 0.375, 0.875, 0.1179], ["Si", 0.625, 0.125, 0.1179], ["Si", 0.875, 0.375, 0.1179], ["Si", 0.625, 0.625, 0.1179], ["Si", 0.875, 0.875, 0.1179], ["Si", 0.0002, 0.9995, 0.0784], ["Si", 0.2577, 0.2431, 0.0822], ["Si", 0.9979, 0.5021, 0.0779], ["Si", 0.2481, 0.7478, 0.0762], ["Si", 0.5024, 0.9983, 0.0785], ["Si", 0.7488, 0.2535, 0.0772], ["Si", 0.4945, 0.5041, 0.0773], ["Si", 0.7504, 0.7504, 0.0782], ["Si", 0.1314, 0.3657, 0.0464], ["Si", 0.3778, 0.1242, 0.0406], ["Si", 0.1232, 0.8759, 0.037], ["Si", 0.3662, 0.6213, 0.0337], ["Si", 0.6228, 0.3826, 0.0379], ["Si", 0.8761, 0.1257, 0.0388], ["Si", 0.6243, 0.8745, 0.0385], ["Si", 0.8735, 0.628, 0.0363], ["Si", 0.0373, 0.2247, 0.0062], ["Si", 0.2383, 0.0198, 0.0009], ["Si", 0.9706, 0.7803, 0.9978], ["Si", 0.2595, 0.4535, 0.0008], ["Si", 0.4796, 0.2688, 0.0019], ["Si", 0.7667, 0.9855, 0.0003], ["Si", 0.5137, 0.7383, 0.9981], ["Si", 0.7202, 0.533, 0.9982], ["O", 0.8659, 0.1798, 0.5489], ["O", 0.3191, 0.6595, 0.7537], ["Nb", 0.2535, 0.1411, 0.813], ["Nb", 0.1357, 0.8523, 0.8169], ["O", 0.7854, 0.2993, 0.7275], ["O", 0.7956, 0.7761, 0.4362], ["O", 0.2755, 0.7933, 0.4321], ["O", 0.387, 0.4665, 0.7244], ["Nb", 0.2905, 0.798, 0.5786], ["O", 0.2563, 0.242, 0.8505], ["O", 0.4026, 0.1684, 0.6139], ["O", 0.0696, 0.8073, 0.8695], ["O", 0.3071, 0.1883, 0.5523], ["O", 0.0662, 0.8578, 0.4715], ["O", 0.9723, 0.9929, 0.5561], ["O", 0.2478, 0.041, 0.4889], ["O", 0.5137, 0.0967, 0.523], ["O", 0.5477, 0.7643, 0.5653], ["O", 0.3154, 0.1112, 0.7483], ["O", 0.9492, 0.0988, 0.7275], ["B", 0.6762, 0.9104, 0.741], ["O", 0.1437, 0.6946, 0.793], ["B", 0.122, 0.1868, 0.6233], ["O", 0.4649, 0.8107, 0.9605], ["B", 0.3692, 0.8763, 0.9414], ["O", 0.2578, 0.3058, 0.7774], ["O", 0.5493, 0.2031, 0.9657], ["O", 0.7433, 0.6274, 0.5956], ["O", 0.0219, 0.7286, 0.9553], ["O", 0.4573, 0.4534, 0.4333], ["O", 0.7688, 0.9497, 0.7581], ["O", 0.7117, 0.056, 0.9623], ["Nb", 0.8934, 0.2131, 0.6867], ["Nb", 0.9275, 0.067, 0.7798], ["O", 0.0216, 0.4123, 0.9127], ["O", 0.3076, 0.9693, 0.9631], ["O", 0.9528, 0.3866, 0.6753], ["O", 0.4305, 0.8688, 0.4883], ["O", 0.4161, 0.6651, 0.6943], ["O", 0.9525, 0.6431, 0.5768], ["O", 0.6848, 0.4232, 0.8024], ["O", 0.6187, 0.6369, 0.9854], ["O", 0.5362, 0.9258, 0.4293], ["O", 0.7025, 0.6364, 0.8243], ["Nb", 0.5491, 0.931, 0.5396], ["B", 0.3762, 0.5919, 0.7253], ["O", 0.1248, 0.1347, 0.4063], ["O", 0.3854, 0.9371, 0.566], ["B", 0.6579, 0.163, 0.9499], ["O", 0.8969, 0.7976, 0.5196], ["O", 0.1301, 0.8302, 0.595], ["B", 0.0707, 0.476, 0.8827], ["O", 0.2173, 0.9365, 0.7726], ["O", 0.7766, 0.4798, 0.9575], ["Nb", 0.1282, 0.7241, 0.912], ["Nb", 0.6913, 0.2882, 0.7707], ["O", 0.8804, 0.5141, 0.8027], ["B", 0.7685, 0.5042, 0.8245], ["O", 0.2172, 0.988, 0.8463], ["O", 0.1966, 0.1024, 0.6065], ["Nb", 0.8873, 0.8829, 0.4708], ["O", 0.4188, 0.0581, 0.8209], ["B", 0.432, 0.1343, 0.6507], ["O", 0.6035, 0.7976, 0.6496], ["O", 0.1483, 0.3107, 0.6147], ["O", 0.2822, 0.3223, 0.424], ["O", 0.0386, 0.1698, 0.6523], ["B", 0.9924, 0.4669, 0.8103], ["Nb", 0.9702, 0.8213, 0.5711], ["O", 0.1527, 0.5697, 0.8898], ["Nb", 0.3724, 0.1658, 0.5009], ["O", 0.4153, 0.9305, 0.9041], ["O", 0.3597, 0.7939, 0.6357], ["B", 0.535, 0.8905, 0.4673], ["O", 0.0004, 0.3121, 0.9695], ["O", 0.5275, 0.2624, 0.7552], ["Nb", 0.3581, 0.5982, 0.6397], ["B", 0.8972, 0.067, 0.535], ["O", 0.4754, 0.4967, 0.6342], ["B", 0.1938, 0.4111, 0.7872], ["O", 0.1334, 0.1224, 0.9885], ["O", 0.8558, 0.0309, 0.4991], ["O", 0.3096, 0.7831, 0.8365], ["O", 0.9778, 0.9116, 0.8008], ["O", 0.2723, 0.7831, 0.9285], ["O", 0.4392, 0.1302, 0.4494], ["B", 0.6315, 0.7233, 0.832], ["O", 0.5799, 0.8711, 0.7245], ["O", 0.6211, 0.6231, 0.4098], ["Nb", 0.4004, 0.9153, 0.8516], ["O", 0.069, 0.4211, 0.7816], ["O", 0.6429, 0.1352, 0.4084], ["B", 0.8498, 0.5737, 0.5816], ["O", 0.3703, 0.3616, 0.9863], ["O", 0.1633, 0.4669, 0.9633], ["O", 0.3326, 0.9186, 0.7142], ["O", 0.8669, 0.8826, 0.9851], ["O", 0.7757, 0.1548, 0.6601], ["O", 0.8503, 0.8407, 0.6077], ["Nb", 0.3689, 0.2835, 0.7286], ["B", 0.3039, 0.152, 0.5899], ["Nb", 0.1182, 0.386, 0.6631], ["O", 0.6718, 0.9538, 0.5753], ["O", 0.3743, 0.3337, 0.4851], ["O", 0.4243, 0.2151, 0.6812], ["O", 0.2018, 0.5362, 0.6588], ["O", 0.6514, 0.3356, 0.5261], ["O", 0.9651, 0.4591, 0.4296], ["B", 0.2426, 0.6232, 0.783], ["O", 0.7897, 0.1662, 0.7966], ["B", 0.0654, 0.3983, 0.9496], ["O", 0.1232, 0.6226, 0.4051], ["Nb", 0.4537, 0.8588, 0.6796], ["O", 0.6386, 0.8891, 0.4908], ["B", 0.3729, 0.3704, 0.4469], ["Nb", 0.7135, 0.406, 0.911], ["Nb", 0.8063, 0.3365, 0.5335], ["O", 0.2343, 0.7782, 0.5257], ["O", 0.9348, 0.9855, 0.4272], ["O", 0.2609, 0.5097, 0.799], ["O", 0.0668, 0.1391, 0.7996], ["Nb", 0.2358, 0.8706, 0.4798], ["O", 0.563, 0.448, 0.9106], ["O", 0.884, 0.3793, 0.4864], ["O", 0.0342, 0.4507, 0.8469], ["Nb", 0.6762, 0.7866, 0.6022], ["O", 0.3162, 0.6283, 0.5865], ["O", 0.779, 0.4658, 0.8635], ["O", 0.8495, 0.4521, 0.5726], ["B", 0.2886, 0.9879, 0.7443], ["O", 0.5634, 0.8159, 0.8382], ["O", 0.2044, 0.3105, 0.7011], ["O", 0.7136, 0.2308, 0.9215], ["O", 0.8069, 0.3056, 0.4272], ["B", 0.8843, 0.3811, 0.4469], ["O", 0.4723, 0.0163, 0.6579]]}, "definitions": "The barrier for holes is the channel's valence edge less the insulator's, and that for electrons is the insulator's conduction edge less the channel's. By our own rule, the glass's valence edge passes over one filled level for every 20 anions, which in oxides usually puts it 0.2 to 0.7 eV under the highest, and with nitrogen can put it further. Its conduction edge passes over up to as many empty levels that are spread over fewer than ten atoms.", "run_times": ["r²SCAN and HSE06 on the channel's crystal in our DFT code (8 atoms): 26 s on 16 vCPUs (Intel Xeon).", "melt, quench and vibrations of the glass with PET-MAD, 6 runs (108 atoms): 1,906 to 2,306 s each on 4 vCPUs (AMD EPYC).", "r²SCAN relaxation of the glass in our DFT code, 6 runs (108 atoms): 277 to 721 s each on 16 vCPUs (AMD EPYC, Intel Xeon).", "levels of the glass in our DFT code, once with HSE06 and twice with dielectric-dependent PBE0, 6 runs (108 atoms): 418 to 646 s each on 16 vCPUs (AMD EPYC, Intel Xeon).", "melt and quench of the insulator on the channel with PET-MAD, 10 runs (224 atoms): 628 to 1,388 s each on 16 vCPUs (AMD EPYC, Intel Xeon).", "r²SCAN relaxation of the stack in our DFT code, 10 runs (224 atoms): 188 to 330 s each on 16 vCPUs (Intel Xeon)."]}